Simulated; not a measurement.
{"formula": "V2O5", "space_group": "Pnma", "property": "infrared spectrum", "method": {"name": "r²SCAN, from the harmonic vibrations at Γ and the Born charges", "program": "dft", "known_error": "In our tests of r²SCAN on 200 measured infrared and Raman lines of 41 crystals, half of the frequencies were within 1.6% and nine in ten within 7%, soft ones worst, but no intensity was compared with a measurement."}, "notes": ["By symmetry, the optical modes are 13Ag + 8B1g + 13B2g + 8B3g, seen in Raman spectra alone; 12B1u + 7B2u + 12B3u, seen in infrared spectra alone; and 8Au, seen in neither.", "Only a few kinds of bond are examined in naming a mode's motion, so it may also stretch others.", "The lines are at their harmonic, transverse frequencies. Stability away from Γ wasn't calculated. Intensities are areas, averaged over directions and for a mole of the formula as it's written. A relative one has the largest as 100, and is null where symmetry forbids the line. Brackets give the direction of the field that is absorbed. Only the main shares of the kinetic energy are given.", "The remaining notes are on the crystal's structure and ground state.", "A crystal with this formula and space group has been made, but this one began from another, predicted structure, and needn't have the same arrangement of atoms.", "The gap in r²SCAN is typically 20 to 30% too narrow, by our tests."], "caution": "The crystal's structure or ground state is in some doubt; see the notes after the results.", "values": {"infrared_active_lines": 31, "strongest_line_cm-1": 730, "its_intensity_km_per_mol": 2967, "total_intensity_km_per_mol": 14457, "highest_polar_longitudinal_frequency_cm-1": 1079, "lines": [{"frequency_cm-1": 54, "symmetry": "Au", "relative_intensity": null, "raman_active": false, "kinetic_energy": "O 63%, V 37%"}, {"frequency_cm-1": 58, "symmetry": "B3g", "relative_intensity": null, "raman_active": true, "kinetic_energy": "O 85%"}, {"frequency_cm-1": 67, "symmetry": "Ag", "relative_intensity": null, "raman_active": true, "kinetic_energy": "V 56%, O 44%"}, {"frequency_cm-1": 79, "symmetry": "B1g", "relative_intensity": null, "raman_active": true, "kinetic_energy": "O 79%, V 21%"}, {"frequency_cm-1": 96, "symmetry": "B3g", "relative_intensity": null, "raman_active": true, "kinetic_energy": "O 93%"}, {"frequency_cm-1": 103, "symmetry": "B1u (∥ c)", "relative_intensity": 0, "raman_active": false, "kinetic_energy": "V 54%, O 46%"}, {"frequency_cm-1": 110, "symmetry": "B1g", "relative_intensity": null, "raman_active": true, "kinetic_energy": "O 55%, V 45%"}, {"frequency_cm-1": 112, "symmetry": "B2g", "relative_intensity": null, "raman_active": true, "kinetic_energy": "O 62%, V 38%"}, {"frequency_cm-1": 114, "symmetry": "Ag", "relative_intensity": null, "raman_active": true, "kinetic_energy": "V 57%, O 43%"}, {"frequency_cm-1": 118, "symmetry": "B3g", "relative_intensity": null, "raman_active": true, "kinetic_energy": "V 62%, O 38%"}, {"frequency_cm-1": 126, "symmetry": "B3u (∥ a)", "relative_intensity": 0, "raman_active": false, "kinetic_energy": "O 50%, V 50%"}, {"frequency_cm-1": 135, "symmetry": "B2u (∥ b)", "relative_intensity": 5, "raman_active": false, "kinetic_energy": "O 84%, V 16%"}, {"frequency_cm-1": 136, "symmetry": "B1u (∥ c)", "relative_intensity": 0, "raman_active": false, "kinetic_energy": "O 70%, V 30%"}, {"frequency_cm-1": 139, "symmetry": "B2g", "relative_intensity": null, "raman_active": true, "kinetic_energy": "V 58%, O 42%"}, {"frequency_cm-1": 140, "symmetry": "Au", "relative_intensity": null, "raman_active": false, "kinetic_energy": "O 66%, V 34%"}, {"frequency_cm-1": 152, "symmetry": "B2g", "relative_intensity": null, "raman_active": true, "kinetic_energy": "V 60%, O 40%"}, {"frequency_cm-1": 173, "symmetry": "B3u (∥ a)", "relative_intensity": 7, "raman_active": false, "kinetic_energy": "O 59%, V 41%"}, {"frequency_cm-1": 176, "symmetry": "B1g", "relative_intensity": null, "raman_active": true, "kinetic_energy": "O 82%, V 18%"}, {"frequency_cm-1": 184, "symmetry": "Ag", "relative_intensity": null, "raman_active": true, "kinetic_energy": "O 61%, V 39%"}, {"frequency_cm-1": 219, "symmetry": "B1u (∥ c)", "relative_intensity": 3, "raman_active": false, "kinetic_energy": "O 76%, V 24%"}, {"frequency_cm-1": 222, "symmetry": "Au", "relative_intensity": null, "raman_active": false, "kinetic_energy": "O 93%"}, {"frequency_cm-1": 228, "symmetry": "B3u (∥ a)", "relative_intensity": 2, "raman_active": false, "kinetic_energy": "O 65%, V 35%"}, {"frequency_cm-1": 234, "symmetry": "Ag", "relative_intensity": null, "raman_active": true, "kinetic_energy": "O 60%, V 40%"}, {"frequency_cm-1": 237, "symmetry": "B2u (∥ b)", "relative_intensity": 0, "raman_active": false, "kinetic_energy": "O 100%"}, {"frequency_cm-1": 255, "symmetry": "B2g", "relative_intensity": null, "raman_active": true, "kinetic_energy": "O 91%"}, {"frequency_cm-1": 258, "symmetry": "B3u (∥ a)", "relative_intensity": 2, "raman_active": false, "kinetic_energy": "O 72%, V 28%"}, {"frequency_cm-1": 259, "symmetry": "Ag", "relative_intensity": null, "raman_active": true, "kinetic_energy": "O 70%, V 30%"}, {"frequency_cm-1": 265, "symmetry": "B2u (∥ b)", "relative_intensity": 34, "raman_active": false, "kinetic_energy": "O 85%"}, {"frequency_cm-1": 267, "symmetry": "B1u (∥ c)", "relative_intensity": 1, "raman_active": false, "kinetic_energy": "O 75%, V 25%"}, {"frequency_cm-1": 268, "symmetry": "B1g", "relative_intensity": null, "raman_active": true, "kinetic_energy": "O 88%"}, {"frequency_cm-1": 277, "symmetry": "Au", "relative_intensity": null, "raman_active": false, "kinetic_energy": "O 76%, V 24%"}, {"frequency_cm-1": 278, "symmetry": "B2g", "relative_intensity": null, "raman_active": true, "kinetic_energy": "O 71%, V 29%"}, {"frequency_cm-1": 278, "symmetry": "B3g", "relative_intensity": null, "raman_active": true, "kinetic_energy": "O 82%, V 18%"}, {"frequency_cm-1": 289, "symmetry": "B3u (∥ a)", "relative_intensity": 19, "raman_active": false, "kinetic_energy": "V 50%, O 50%"}, {"frequency_cm-1": 311, "symmetry": "Au", "relative_intensity": null, "raman_active": false, "kinetic_energy": "O 85%"}, {"frequency_cm-1": 313, "symmetry": "B2g", "relative_intensity": null, "raman_active": true, "kinetic_energy": "O 77%, V 23%"}, {"frequency_cm-1": 318, "symmetry": "Ag", "relative_intensity": null, "raman_active": true, "kinetic_energy": "O 69%, V 31%"}, {"frequency_cm-1": 328, "symmetry": "B2u (∥ b)", "relative_intensity": 41, "raman_active": false, "kinetic_energy": "O 73%, V 27%"}, {"frequency_cm-1": 329, "symmetry": "B1g", "relative_intensity": null, "raman_active": true, "kinetic_energy": "O 80%, V 20%"}, {"frequency_cm-1": 344, "symmetry": "Ag", "relative_intensity": null, "raman_active": true, "kinetic_energy": "O 83%, V 17%"}, {"frequency_cm-1": 348, "symmetry": "B2g", "relative_intensity": null, "raman_active": true, "kinetic_energy": "O 65%, V 35%"}, {"frequency_cm-1": 353, "symmetry": "Au", "relative_intensity": null, "raman_active": false, "kinetic_energy": "O 81%, V 19%"}, {"frequency_cm-1": 356, "symmetry": "B3g", "relative_intensity": null, "raman_active": true, "kinetic_energy": "O 96%"}, {"frequency_cm-1": 359, "symmetry": "B2u (∥ b)", "relative_intensity": 0, "raman_active": false, "kinetic_energy": "O 83%, V 17%"}, {"frequency_cm-1": 363, "symmetry": "B1u (∥ c)", "relative_intensity": 5, "raman_active": false, "kinetic_energy": "O 71%, V 29%"}, {"frequency_cm-1": 383, "symmetry": "B1g", "relative_intensity": null, "raman_active": true, "kinetic_energy": "O 75%, V 25%"}, {"frequency_cm-1": 385, "symmetry": "B1u (∥ c)", "relative_intensity": 15, "raman_active": false, "kinetic_energy": "O 63%, V 37%"}, {"frequency_cm-1": 390, "symmetry": "B3u (∥ a)", "relative_intensity": 2, "raman_active": false, "kinetic_energy": "O 91%"}, {"frequency_cm-1": 390, "symmetry": "B3g", "relative_intensity": null, "raman_active": true, "kinetic_energy": "O 56%, V 44%", "motion": "stretches V–O"}, {"frequency_cm-1": 406, "symmetry": "B2u (∥ b)", "relative_intensity": 68, "raman_active": false, "kinetic_energy": "O 75%, V 25%", "motion": "stretches V–O"}, {"frequency_cm-1": 408, "symmetry": "Au", "relative_intensity": null, "raman_active": false, "kinetic_energy": "O 80%, V 20%", "motion": "stretches V–O"}, {"frequency_cm-1": 413, "symmetry": "B2g", "relative_intensity": null, "raman_active": true, "kinetic_energy": "O 79%, V 21%"}, {"frequency_cm-1": 417, "symmetry": "B1g", "relative_intensity": null, "raman_active": true, "kinetic_energy": "O 85%", "motion": "stretches V–O"}, {"frequency_cm-1": 423, "symmetry": "Ag", "relative_intensity": null, "raman_active": true, "kinetic_energy": "O 91%"}, {"frequency_cm-1": 425, "symmetry": "B3g", "relative_intensity": null, "raman_active": true, "kinetic_energy": "O 94%"}, {"frequency_cm-1": 444, "symmetry": "Ag", "relative_intensity": null, "raman_active": true, "kinetic_energy": "O 83%, V 17%", "motion": "stretches V–O"}, {"frequency_cm-1": 445, "symmetry": "B3u (∥ a)", "relative_intensity": 5, "raman_active": false, "kinetic_energy": "O 84%, V 16%"}, {"frequency_cm-1": 453, "symmetry": "B1u (∥ c)", "relative_intensity": 33, "raman_active": false, "kinetic_energy": "O 84%, V 16%", "motion": "stretches V–O"}, {"frequency_cm-1": 475, "symmetry": "B1u (∥ c)", "relative_intensity": 5, "raman_active": false, "kinetic_energy": "O 70%, V 30%"}, {"frequency_cm-1": 494, "symmetry": "B3u (∥ a)", "relative_intensity": 2, "raman_active": false, "kinetic_energy": "O 67%, V 33%"}, {"frequency_cm-1": 527, "symmetry": "B2g", "relative_intensity": null, "raman_active": true, "kinetic_energy": "O 62%, V 38%"}, {"frequency_cm-1": 672, "symmetry": "Ag", "relative_intensity": null, "raman_active": true, "kinetic_energy": "O 56%, V 44%", "motion": "stretches V–O"}, {"frequency_cm-1": 685, "symmetry": "B1u (∥ c)", "relative_intensity": 58, "raman_active": false, "kinetic_energy": "O 54%, V 46%", "motion": "stretches V–O"}, {"frequency_cm-1": 730, "symmetry": "B2u (∥ b)", "relative_intensity": 100, "raman_active": false, "kinetic_energy": "O 56%, V 44%", "motion": "stretches V–O"}, {"frequency_cm-1": 730, "symmetry": "Au", "relative_intensity": null, "raman_active": false, "kinetic_energy": "O 56%, V 44%", "motion": "stretches V–O"}, {"frequency_cm-1": 734, "symmetry": "B3u (∥ a)", "relative_intensity": 48, "raman_active": false, "kinetic_energy": "O 63%, V 37%", "motion": "stretches V–O"}, {"frequency_cm-1": 734, "symmetry": "B3g", "relative_intensity": null, "raman_active": true, "kinetic_energy": "O 56%, V 44%", "motion": "stretches V–O"}, {"frequency_cm-1": 746, "symmetry": "B1g", "relative_intensity": null, "raman_active": true, "kinetic_energy": "O 56%, V 44%", "motion": "stretches V–O"}, {"frequency_cm-1": 766, "symmetry": "Ag", "relative_intensity": null, "raman_active": true, "kinetic_energy": "O 64%, V 36%", "motion": "stretches V–O"}, {"frequency_cm-1": 782, "symmetry": "B2g", "relative_intensity": null, "raman_active": true, "kinetic_energy": "O 62%, V 38%", "motion": "stretches V–O"}, {"frequency_cm-1": 856, "symmetry": "B2g", "relative_intensity": null, "raman_active": true, "kinetic_energy": "O 79%, V 21%", "motion": "stretches V–O"}, {"frequency_cm-1": 920, "symmetry": "B3u (∥ a)", "relative_intensity": 0, "raman_active": false, "kinetic_energy": "O 98%", "motion": "stretches V–O"}, {"frequency_cm-1": 925, "symmetry": "B1u (∥ c)", "relative_intensity": 10, "raman_active": false, "kinetic_energy": "O 75%, V 25%", "motion": "stretches V–O"}, {"frequency_cm-1": 933, "symmetry": "B1u (∥ c)", "relative_intensity": 2, "raman_active": false, "kinetic_energy": "O 97%", "motion": "stretches V–O"}, {"frequency_cm-1": 946, "symmetry": "B2g", "relative_intensity": null, "raman_active": true, "kinetic_energy": "O 94%", "motion": "stretches V–O"}, {"frequency_cm-1": 962, "symmetry": "Ag", "relative_intensity": null, "raman_active": true, "kinetic_energy": "O 97%", "motion": "stretches V–O"}, {"frequency_cm-1": 973, "symmetry": "B3u (∥ a)", "relative_intensity": 10, "raman_active": false, "kinetic_energy": "O 77%, V 23%", "motion": "stretches V–O"}, {"frequency_cm-1": 1013, "symmetry": "Ag", "relative_intensity": null, "raman_active": true, "kinetic_energy": "O 79%, V 21%", "motion": "stretches V–O"}, {"frequency_cm-1": 1023, "symmetry": "B3u (∥ a)", "relative_intensity": 8, "raman_active": false, "kinetic_energy": "O 80%, V 20%", "motion": "stretches V–O"}, {"frequency_cm-1": 1074, "symmetry": "B1u (∥ c)", "relative_intensity": 1, "raman_active": false, "kinetic_energy": "O 76%, V 24%", "motion": "stretches V–O"}, {"frequency_cm-1": 1084, "symmetry": "B2g", "relative_intensity": null, "raman_active": true, "kinetic_energy": "O 76%, V 24%", "motion": "stretches V–O"}]}, "structure": {"cell": {"a": 7.952, "b": 6.455, "c": 7.514}, "sites": [["V", "4c", 0.1193, 0.25, 0.1185], ["V", "4c", 0.3257, 0.25, 0.7349], ["O", "4c", 0.1394, 0.25, 0.6637], ["O", "4c", 0.2889, 0.25, 0.9782], ["O", "4c", 0.4464, 0.25, 0.5112], ["O", "8d", 0.1229, 0.0314, 0.2475]], "relaxed_in": "r²SCAN", "starting_structure": "a calculated one from the Materials Project"}, "ground_state": {"method": "r²SCAN", "program": "dft", "energy_above_hull_meV_per_atom": 19, "magnetic_order": "none"}, "notes_on_the_results": {"notes": ["The Born charges, as means over directions and each element's atoms, are 5.78 for V and −2.31 for O. A line's dipole needn't follow from the mean Born charges, since their principal values run from 2.93 to 8.54 for V and from −6.88 to −0.60 for O.", "The remaining notes are on the crystal's structure and ground state.", "The crystal lies 19 meV per atom above another structure of this formula, one from our own calculations in space group P4/n.", "Another structure of this formula, a measured one (COD 2020756) in space group Pmmn, lies 7 meV per atom below the crystal."]}, "run_times": {"this_property": ["r²SCAN DFPT Γ-point phonons, permittivity and Born charges with their ground state (28 atoms, 48 k-points, further k-points of its own for the field's response): 2.2 min on 16 vCPUs (Intel Xeon)."]}}